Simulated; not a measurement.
{"series": "Core levels of the products of the adsorption of water and the alcohols, ROH, on bare Mo(110)", "what_changes": "the group R", "about": "These values are gathered from the members' own records, and the series may have further members that aren't given here. A pair of members is compared in the methods that have both. The methods disagree on it if two put it in opposite orders, each by more than any stated margin, and it's otherwise too close to tell if one is within that margin. Signs are counted likewise. A percentage is null where the mean size is within the margin. Agreement between methods doesn't show that they're right.", "quantities": [{"quantity": "O 1s binding energy from the Fermi level, in eV", "methods_and_checks": ["Plane-wave PAW DFT in VASP 6.6.1, as the difference of total energies with and without a core hole, corrected on a surface for the hole's periodic images. Each functional takes the same structure, which r²SCAN+rVV10 in our DFT code relaxed, mostly from a learned potential's proposal. Each element's binding energies are tied to one measured line, so the functionals' agreement on their size shows little, and it's their changes between members that test them. The runs have a frozen core, and on our test molecules r²SCAN's 2p shifts of Al, Si, P and S were on average 6 to 7% larger than all-electron PySCF's, by up to 0.6 eV, and some metals' were off by as large a share or more. A small shift whose initial- and final-state parts nearly cancel can be off by a larger one. A member with unlike atoms of an element gives the sort that its note names. Unless the quantity names an element, that atom can be of another element from one member to the next, as the one that binds comes first. Outside metals each face has its own zero, its vacuum level, so a change of binding energy between faces includes that of their potentials, and spectra wouldn't show it as it stands. Members can differ in their site and coverage, and their own records have the known errors."], "members": [{"member": "H2O", "note": "1s of O in OH, bonded to H, and to 3 Mo of the surface", "r²SCAN": 532.39, "RPBE": 532.35, "PBEsol": 532.51}, {"member": "MeOH", "note": "1s of O in CH3O, bonded to C, and to 3 Mo of the surface", "r²SCAN": 532.2, "RPBE": 532.23, "PBEsol": 532.42}], "agreement": {"margin": 0.1, "all methods": {"on_each_member's_sign": {"agree": 2, "disagree": 0}, "on_each_pair's_order": {"agree": 0, "disagree": 0, "too_close_to_tell": 1}}, "RPBE against r²SCAN": {"on_each_member's_sign": {"agree": 2, "disagree": 0}, "on_each_pair's_order": {"agree": 1, "disagree": 0}, "mean_difference": -0.005, "mean_absolute_difference_as_percent_of_the_mean_size": 0.0, "mean_absolute_difference_in_changes_between_members_as_percent_of_their_mean_size": 36.8}, "PBEsol against r²SCAN": {"on_each_member's_sign": {"agree": 2, "disagree": 0}, "on_each_pair's_order": {"agree": 0, "disagree": 0, "too_close_to_tell": 1}, "mean_difference": 0.17, "mean_absolute_difference_as_percent_of_the_mean_size": 0.0, "mean_absolute_difference_in_changes_between_members_as_percent_of_their_mean_size": 52.6}}}, {"quantity": "shift of the named atom's line from the free molecule's, in eV", "methods_and_checks": ["Plane-wave PAW DFT in VASP 6.6.1, as the difference of total energies with and without a core hole, corrected on a surface for the hole's periodic images. Each functional takes the same structure, which r²SCAN+rVV10 in our DFT code relaxed, mostly from a learned potential's proposal. Each element's binding energies are tied to one measured line, so the functionals' agreement on their size shows little, and it's their changes between members that test them. The runs have a frozen core, and on our test molecules r²SCAN's 2p shifts of Al, Si, P and S were on average 6 to 7% larger than all-electron PySCF's, by up to 0.6 eV, and some metals' were off by as large a share or more. A small shift whose initial- and final-state parts nearly cancel can be off by a larger one. A member with unlike atoms of an element gives the sort that its note names. Unless the quantity names an element, that atom can be of another element from one member to the next, as the one that binds comes first. Outside metals each face has its own zero, its vacuum level, so a change of binding energy between faces includes that of their potentials, and spectra wouldn't show it as it stands. Members can differ in their site and coverage, and their own records have the known errors."], "members": [{"member": "H2O", "note": "1s of O in OH, bonded to H, and to 3 Mo of the surface; counted from free H2O's O bonded to 2 H", "r²SCAN": -2.88, "RPBE": -3.1, "PBEsol": -2.65}, {"member": "MeOH", "note": "1s of O in CH3O, bonded to C, and to 3 Mo of the surface; counted from free MeOH's O bonded to H and C", "r²SCAN": -2.27, "RPBE": -2.41, "PBEsol": -2.02}], "agreement": {"margin": 0.1, "all methods": {"on_each_member's_sign": {"agree": 2, "disagree": 0}, "on_each_pair's_order": {"agree": 1, "disagree": 0}}, "RPBE against r²SCAN": {"on_each_member's_sign": {"agree": 2, "disagree": 0}, "on_each_pair's_order": {"agree": 1, "disagree": 0}, "mean_difference": -0.18, "mean_absolute_difference_as_percent_of_the_mean_size": 7.0, "mean_absolute_difference_in_changes_between_members_as_percent_of_their_mean_size": 13.1}, "PBEsol against r²SCAN": {"on_each_member's_sign": {"agree": 2, "disagree": 0}, "on_each_pair's_order": {"agree": 1, "disagree": 0}, "mean_difference": 0.24, "mean_absolute_difference_as_percent_of_the_mean_size": 9.3, "mean_absolute_difference_in_changes_between_members_as_percent_of_their_mean_size": 3.3}}}, {"quantity": "shift from the substrate's own line, of a surface atom that the species has changed, in eV", "methods_and_checks": ["Plane-wave PAW DFT in VASP 6.6.1, as the difference of total energies with and without a core hole, corrected on a surface for the hole's periodic images. Each functional takes the same structure, which r²SCAN+rVV10 in our DFT code relaxed, mostly from a learned potential's proposal. Each element's binding energies are tied to one measured line, so the functionals' agreement on their size shows little, and it's their changes between members that test them. The runs have a frozen core, and on our test molecules r²SCAN's 2p shifts of Al, Si, P and S were on average 6 to 7% larger than all-electron PySCF's, by up to 0.6 eV, and some metals' were off by as large a share or more. A small shift whose initial- and final-state parts nearly cancel can be off by a larger one. A member with unlike atoms of an element gives the sort that its note names. Unless the quantity names an element, that atom can be of another element from one member to the next, as the one that binds comes first. Outside metals each face has its own zero, its vacuum level, so a change of binding energy between faces includes that of their potentials, and spectra wouldn't show it as it stands. Members can differ in their site and coverage, and their own records have the known errors."], "members": [{"member": "H2O", "note": "3d5/2 of surface Mo bonded to 10 Mo, and to O of the species", "r²SCAN": -0.08, "RPBE": -0.1, "PBEsol": -0.09}, {"member": "MeOH", "note": "3d5/2 of surface Mo bonded to 10 Mo, and to O of the species", "r²SCAN": -0.08, "RPBE": -0.1, "PBEsol": -0.09}], "agreement": {"margin": 0.1, "all methods": {"on_each_member's_sign": {"agree": 0, "disagree": 0, "too_close_to_tell": 2}, "on_each_pair's_order": {"agree": 0, "disagree": 0, "too_close_to_tell": 1}}, "RPBE against r²SCAN": {"on_each_member's_sign": {"agree": 0, "disagree": 0, "too_close_to_tell": 2}, "on_each_pair's_order": {"agree": 0, "disagree": 0, "too_close_to_tell": 1}, "mean_difference": -0.02, "mean_absolute_difference_as_percent_of_the_mean_size": null, "mean_absolute_difference_in_changes_between_members_as_percent_of_their_mean_size": null}, "PBEsol against r²SCAN": {"on_each_member's_sign": {"agree": 0, "disagree": 0, "too_close_to_tell": 2}, "on_each_pair's_order": {"agree": 0, "disagree": 0, "too_close_to_tell": 1}, "mean_difference": -0.01, "mean_absolute_difference_as_percent_of_the_mean_size": null, "mean_absolute_difference_in_changes_between_members_as_percent_of_their_mean_size": null}}}]}